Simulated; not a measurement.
{"title": "Zn(C₂H₅)₂(g) → ZnC₂H₅* + C₂H₅*, at two bonded surface atoms (bare In and bare N) on InN(10-10)", "sort": "dissociative adsorption", "process": "epitaxy on InN from the vapour, or its doping, pretreatment or contamination", "equation": "Zn(C₂H₅)₂(g) → ZnC₂H₅* + C₂H₅*", "surface": "InN(10-10): the unreconstructed m-plane. It is clean. The site is two bonded surface atoms (In and N), which are bare. In the equation, * marks a group on the surface.", "molecules": ["diethylzinc"], "series": [{"series": "dissociative adsorption, as the reaction changes (crystal: InN; face: (10-10); cover of the other sites: none; at two bonded surface atoms (bare In and bare N))", "what_changes": "the reaction", "here": "Zn(C₂H₅)₂(g) → ZnC₂H₅* + C₂H₅*"}, {"series": "dissociative adsorption, as the crystal changes (reaction: Zn(C₂H₅)₂(g) → ZnC₂H₅* + C₂H₅*; face: (10-10); cover of the other sites: none; site: two bonded surface atoms)", "what_changes": "the crystal", "here": "InN, at two bonded surface atoms (bare In and bare N)"}, {"series": "dissociative adsorption, as the face changes (reaction: Zn(C₂H₅)₂(g) → ZnC₂H₅* + C₂H₅*; crystal: InN; cover of the other sites: none)", "what_changes": "the face", "here": "(10-10), at two bonded surface atoms (bare In and bare N)"}], "method": {"slab": "The slab has 6 atomic layers, and was built at the bulk's r²SCAN+rVV10 lattice constants. Its lowest two layers are held, as is the underside's ending of H. The top's reconstruction and cover were chosen, and weren't tested against others. For this record DFT relaxed all but the 48 held atoms of the slab's 112 (In₄₈N₄₈H₁₆), in a periodic cell of 14.15 by 11.41 Å at 90° (1.61 nm²) that is 27.5 Å high.", "dft": "Plane-wave PAW DFT in our DFT code, with a cutoff of 510 eV (around which the plane waves fade out), a 2×2 mesh of k-points shifted from Γ by 0.5 and 0.5 of a step, Gaussian smearing of 0.02 eV and a dipole correction. Each gas is one molecule in a box, at the same cutoff. Structures were converged on r²SCAN+rVV10's own forces, to 0.03 eV/Å unless a doubt says otherwise, by our optimiser, in which a learned potential only chooses the next point. Each energy is then a single point with a search for lower electronic states, magnetic ones included. The values in HSE06-D3(BJ), rev-vdW-DF2 and RPBE are such single points on r²SCAN+rVV10's structures, and not those methods' own minima or saddles. RPBE has no dispersion term, so can put a state that dispersion binds, as it does a large adsorbed molecule, far too high.", "search": "Paths were searched with the potential PET-MAD (PET-MAD-S 1.6, learned from r²SCAN without spin), with D3(BJ) added. From 2 choices of reacting atoms it relaxed 112 poses with the bonds half made, tried to climb from 16 of them to saddles, and drove the bonds from 10 other starts, and found 7 paths, repeats included. The choices were of these sorts: ZnC₂H₅ goes to the In atom and C₂H₅ to the N atom; ZnC₂H₅ goes to the N atom and C₂H₅ to the In atom. One of the lowest paths was then tried in DFT. A lower path, or another reaction altogether, may exist. Any barrier between the gas and the path's start wasn't searched for in DFT.", "warnings": "The optimiser's points go through the program's interface for dynamics, which can warn of a trajectory's energy whenever the search jumps to an unrelated structure. A real change of electronic state at a given structure shows against its single point, and is then listed as a doubt."}, "known_errors": ["This sort of step missed our check against measurements. Against 3 measured activation energies of hydrides' and HCl's sticking on Si(001) and Ge(001), with zero-point terms added and the lowest of our mechanisms for each, r²SCAN+rVV10 was off by 0.33 eV on average (98% of their mean size), and too low in each. On the same structures the error was 0.26 eV (77%) in HSE06-D3(BJ), 0.21 eV (62%) in rev-vdW-DF2, 0.19 eV (57%) in RPBE. An apparent activation energy of sticking is only a rough measure of the saddle's energy from the gas.", "In 94 random steps of this kind, a second search with two to four times the tries found a path more than 0.1 eV lower, or one with no barrier, in 6, where barriers averaged 1.0 eV. Six slower ones hadn't ended, and neither search can find a mechanism that wasn't among its routes.", "On our structures, mostly of non-metals, VASP's single points repeated 133 of r²SCAN+rVV10's barriers to 0.008 eV on average (1% of their mean size), and 159 reaction energies to 0.012 eV (1%). A finer k-mesh moved such values by under 0.01 eV on average (under 1%), and by 0.17 eV at most.", "Energies are electronic ones, extrapolated to no smearing, with no zero-point, thermal or entropy terms and no spin–orbit coupling. They hold for this slab and coverage, and the slab's size wasn't varied for this case."], "reacting_bonds": {"site_and_mechanism": "ZnC₂H₅ goes to the N atom and C₂H₅ to the In atom", "bonds_to_form": ["Zn113–N6", "C114–In2"], "bonds_to_break": ["Zn113–C114"]}, "outcome": "No barrier was found along this path. DFT followed it downhill to the reacted state. It starts 1.75 eV below the reactants apart, with the gas's nearest atom 2.0 Å from one of the surface's. That took a rough scan of the bonds' lengths out of a shallow minimum, which rose by no more than 0.01 eV.", "values": [{"quantity": "barrier from the path's start to its end", "definition": "No saddle was found, in r²SCAN+rVV10. The other methods didn't test that.", "eV": {"r²SCAN+rVV10": 0.0}}, {"quantity": "adsorption energy", "definition": "The energy of the path's start less that of the reactants apart. It's negative where the gas binds, before it reacts. Only places near the reacting sites were searched.", "eV": {"r²SCAN+rVV10": -1.75, "HSE06-D3(BJ)": -1.86, "rev-vdW-DF2": -1.29, "RPBE": -0.28}, "agreement": "The slab's 3 methods with dispersion agree on the sign, and span 0.57 eV, or 33% of r²SCAN+rVV10's value. RPBE, without dispersion, has the same sign as r²SCAN+rVV10."}, {"quantity": "reaction energy", "definition": "The energy of the path's end less that of the reactants apart. It's negative where the step releases energy. The product is the minimum in which this path ends, and may not be the lowest.", "eV": {"r²SCAN+rVV10": -2.71, "HSE06-D3(BJ)": -2.83, "rev-vdW-DF2": -2.37, "RPBE": -1.46}, "agreement": "The slab's 3 methods with dispersion agree on the sign, and span 0.46 eV, or 17% of r²SCAN+rVV10's value. RPBE, without dispersion, has the same sign as r²SCAN+rVV10."}, {"quantity": "reaction energy to the lowest product found", "definition": "The same equation's energy, to the lowest product of a separate search over sites and conformers, which a learned potential proposed and DFT relaxed. No path to that product was calculated. This case's series take this value. Its route or site, before it relaxed: ZnC₂H₅ goes to the N atom and C₂H₅ to the In atom. In it In2 is bonded to N22, C114, N23 and N6; N6 is bonded to Zn113, In26, In27 and In2; Zn113 is bonded to N6 and C121; C114 is bonded to H120, H119, C115 and In2. It's the lower of the two in r²SCAN+rVV10, but in RPBE the product of the plain reaction energy lies lower.", "eV": {"r²SCAN+rVV10": -2.8, "HSE06-D3(BJ)": -2.91, "rev-vdW-DF2": -2.41, "RPBE": -1.37}, "agreement": "The slab's 3 methods with dispersion agree on the sign, and span 0.50 eV, or 18% of r²SCAN+rVV10's value. RPBE, without dispersion, has the same sign as r²SCAN+rVV10."}], "states": {"about": "All of these are r²SCAN+rVV10's, unless a key names another method. An atom's number is its place in the cell, and a bonded neighbour is any atom within about 1.3 times the sum of the covalent radii, which at a saddle can be a mere contact. Energies count from the surface before the step, with any arriving gas far away. A slab's gap and edges are those of the whole thin slab at its k-points, surface states and underside included, so they aren't the material's own. Those points omit Γ, so they can overstate even the slab's gap, and serve only to compare states. Where a molecule has no bound empty level, its LUMO is a state of its box. The dipole is the whole cell's, and is positive where its positive end is on top.", "in_order": [{"state": "the surface before the step", "is": "a minimum", "bonded_neighbours_Å": {"In2": "N6 2.04, N23 2.12, N22 2.12", "N6": "In2 2.04, In27 2.11, In26 2.11"}, "bader_charges_e": {"In2": 1.42, "N6": -1.45}, "gap_eV": {"r²SCAN+rVV10": 1.18, "HSE06-D3(BJ)": 1.79}, "band_edges_from_the_vacuum_eV": {"r²SCAN+rVV10": {"highest_filled": -5.41, "lowest_empty": -4.24}, "HSE06-D3(BJ)": {"highest_filled": -5.73, "lowest_empty": -3.94}}, "dipole_e_Å": 0.52}, {"state": "the arriving gas", "is": "a molecule of ZnC₄H₁₀", "lengths_Å": {"Zn113–C114": 1.93}, "bonded_neighbours_Å": {"Zn113": "C121 1.93, C114 1.93", "C114": "H120 1.10, H119 1.10, C115 1.53, Zn113 1.93"}, "bader_charges_e": {"Zn113": 0.78, "C114": -0.31}, "homo_lumo_gap_eV": {"r²SCAN+rVV10": 5.11, "HSE06-D3(BJ)": 5.47}}, {"state": "the path's start", "is": "a minimum", "energy_eV": -1.75, "lengths_Å": {"Zn113–N6": 2.02, "C114–In2": 2.81, "Zn113–C114": 2.03}, "bonded_neighbours_Å": {"In2": "N6 2.08, N23 2.11, N22 2.11", "N6": "Zn113 2.02, In2 2.08, In26 2.12, In27 2.12", "Zn113": "C121 2.01, C114 2.03, N6 2.02", "C114": "H119 1.10, H120 1.12, C115 1.53, Zn113 2.03"}, "bader_charges_e": {"In2": 1.53, "N6": -1.55, "Zn113": 0.9, "C114": -0.35, "sum over the atoms from the gas": 0.0}, "gap_eV": {"r²SCAN+rVV10": 1.18, "HSE06-D3(BJ)": 1.81}, "dipole_e_Å": 0.69}, {"state": "the path's end", "is": "a minimum", "energy_eV": -2.71, "lengths_Å": {"Zn113–N6": 1.84, "C114–In2": 2.19, "Zn113–C114": 3.53}, "bonded_neighbours_Å": {"In2": "N22 2.18, N23 2.19, N6 2.21, C114 2.19", "N6": "Zn113 1.84, In26 2.15, In27 2.15, In2 2.21", "Zn113": "N6 1.84, C121 1.92", "C114": "H120 1.09, H119 1.09, C115 1.53, In2 2.19"}, "bader_charges_e": {"In2": 1.45, "N6": -1.55, "Zn113": 0.83, "C114": -0.31, "sum over the atoms from the gas": 0.14}, "gap_eV": {"r²SCAN+rVV10": 1.22, "HSE06-D3(BJ)": 1.85}, "dipole_e_Å": 0.69}]}, "structures": {"about": "Positions in Å of the reacting groups and the atoms that hold them, with the vacuum along +z. The slab is periodic in its plane, so two bonded atoms may be printed a cell apart. The minima and saddles are r²SCAN+rVV10's.", "the path's start": "In2 5.31 2.91 14.61; N6 5.31 4.99 14.69; N22 3.53 2.10 13.79; N23 7.08 2.10 13.79; In26 3.52 5.69 13.81; In27 7.10 5.69 13.80; Zn113 5.40 5.04 16.71; C114 5.56 3.13 17.39; C115 6.99 2.79 17.83; H116 7.09 1.77 18.20; H117 7.71 2.90 17.01; H118 7.33 3.48 18.61; H119 4.88 3.09 18.25; H120 5.17 2.26 16.81; C121 5.37 7.02 17.05; C122 5.39 7.72 18.41; H123 5.36 8.81 18.34; H124 4.54 7.40 19.01; H125 6.30 7.45 18.96; H126 6.26 7.29 16.45; H127 4.44 7.26 16.49", "the path's end": "In2 5.31 2.77 14.96; N6 5.31 4.97 14.79; N22 3.58 2.15 13.80; N23 7.04 2.15 13.77; In26 3.52 5.64 13.82; In27 7.10 5.64 13.80; Zn113 5.40 5.66 16.48; C114 5.67 2.19 17.04; C115 7.17 2.17 17.34; H116 7.39 1.92 18.38; H117 7.69 1.41 16.73; H118 7.64 3.15 17.16; H119 5.15 2.88 17.71; H120 5.24 1.20 17.18; C121 5.54 6.44 18.23; C122 5.60 5.40 19.36; H123 5.71 5.89 20.33; H124 4.69 4.80 19.40; H125 6.44 4.72 19.23; H126 6.43 7.07 18.25; H127 4.69 7.12 18.38"}, "run_times": ["relaxations with the learned potential PET-MAD and D3(BJ) (112 atoms): 45 s on 8 vCPUs (AMD EPYC).", "search for the step's paths with the learned potential PET-MAD and D3(BJ) (127 atoms): 3,421 s on 16 vCPUs (AMD EPYC).", "r²SCAN+rVV10 relaxation in our DFT code, with the learned potential PET-MAD choosing the steps, 7 runs (112 to 127 atoms): 90 to 635 s each on 16 vCPUs (AMD EPYC, Intel Xeon).", "r²SCAN+rVV10 single point in our DFT code, with a search for lower electronic states, 9 runs (112 to 127 atoms): 135 to 543 s each on 16 vCPUs (AMD EPYC, AMD EPYC 9755, Intel Xeon).", "r²SCAN+rVV10 relaxation of a molecule in our DFT code, with the learned potential PET-MAD choosing the steps (15 atoms): 31 s on 8 vCPUs (AMD EPYC).", "r²SCAN+rVV10 single point of a molecule in our DFT code, with a search for lower electronic states (15 atoms): 25 s on 8 vCPUs (AMD EPYC).", "r²SCAN+rVV10 search for saddles and their ends in our DFT code, with the learned potential PET-MAD choosing the steps (127 atoms): 2,690 s on 16 vCPUs (Intel Xeon).", "search for the lowest product with the learned potential PET-MAD and D3(BJ) (127 atoms): 502 s on 16 vCPUs (AMD EPYC).", "rev-vdW-DF2 single point in our DFT code, with a search for lower electronic states, 2 runs (112 to 127 atoms): 104 to 259 s each on 16 vCPUs (AMD EPYC, Intel Xeon 6975P-C).", "RPBE single point in our DFT code, with a search for lower electronic states, 2 runs (112 to 127 atoms): 97 to 198 s each on 16 vCPUs (AMD EPYC, AMD EPYC 9755).", "HSE06-D3(BJ) single point in our DFT code, with a search for lower electronic states, 2 runs (112 to 127 atoms): 27 to 36 s each on one H100.", "ωB97M-V single point in our DFT code, with a search for lower electronic states (127 atoms): 89 s on one H100.", "rev-vdW-DF2 single point of a molecule in our DFT code, with a search for lower electronic states (15 atoms): 20 s on 8 vCPUs (AMD EPYC).", "RPBE single point of a molecule in our DFT code, with a search for lower electronic states (15 atoms): 10 s on 8 vCPUs (AMD EPYC).", "HSE06-D3(BJ) single point of a molecule in our DFT code, with a search for lower electronic states (15 atoms): 30 s on 8 vCPUs (AMD EPYC).", "rev-vdW-DF2 single points on 2 structures in our DFT code, with a search for lower electronic states (127 atoms): 783 s on 16 vCPUs (Intel Xeon).", "RPBE single points on 2 structures in our DFT code, with a search for lower electronic states (127 atoms): 452 s on 16 vCPUs (Intel Xeon).", "HSE06-D3(BJ) single points on 2 structures in our DFT code, with a search for lower electronic states (127 atoms): 59 s on one H100.", "r²SCAN+rVV10 force constants by finite differences in our DFT code, 3 runs (112 to 127 atoms): 878 to 7,156 s each on 16 vCPUs (AMD EPYC, Intel Xeon).", "r²SCAN+rVV10 force constants by finite differences in our DFT code (15 atoms): 206 s on 8 vCPUs (AMD EPYC)."]}